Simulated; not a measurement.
{"title": "A matched pair for the selective deposition of Ru: Ru(acac)₃, with AcOH as the inhibitor, on Cu(111) and on Si₃N₄", "precursor": "Ru(acac)₃ [tris(acetylacetonato)ruthenium]", "inhibitor": "AcOH [acetic acid]", "co-reactant": "H₂ [hydrogen]", "series": ["Selective deposition: Ru(acac)₃ [tris(acetylacetonato)ruthenium], after each inhibitor, on two surfaces. The first is bare Cu(111), and the second is amorphous Si₃N₄ with 4.3 NH₂ and 4.3 NH per nm²"], "method": "Plane-wave PAW DFT, on periodic slabs. Learned potentials quenched any glass and proposed the poses and paths, and r²SCAN+rVV10 refined the lowest, so it gives the structures, bond lengths and charges. The other functionals' energies are single points on those structures, with hybrids only where the slab has a gap. A lower pose or path may exist, and only a few sorts of first reaction were searched. On a layer those were up to three sorts at what is left of the surface, and one attack on the inhibitor.", "known_errors": "Such calculations failed our test of whether they predict a measured selectivity. A kinetic rule, which we fixed beforehand, turned their energies into a call of growth on one surface, on the other, or with no selectivity. It was right for 22 of 50 published cases (44%), where always saying “no selectivity” is right for 25. Of the 25 selective cases it got 6 and had 3 backwards, and it called 9 of the other 25 selective. Where all the functionals agreed it was right for 19 of 38. On 24 further cases it got 11, as does that same guess. This tests the slabs, the energies and that rule together, and says nothing of any one energy's accuracy. The simpler comparisons of rates that are given here weren't tested themselves, and neither they nor the methods' agreement should be read as a forecast of whether or where a film grows. Each surface is one small, ideal patch, which is taken to stay as it is. A rate is that of the most reactive site that was found, however scarce, so a face with few such sites can seem as reactive as one with many. Steps, grain boundaries, dirt, later reactions, the precursor's decomposition in the gas and the growth of nuclei are left out, so a ratio of first steps' rates isn't a film's selectivity. This method's transition states missed our check against measurements: r²SCAN+rVV10 put 18 of 19, mostly of small molecules on silicon and metals, lower against the gas than experiments do, and was off by 0.38 eV on average (76% of their mean size, or 3.7 decades in a rate at 250 °C), and rev-vdW-DF2 by 0.30 eV (59%). A second check judged r²SCAN+rVV10's mean errors by pass marks that we fixed beforehand. Its measurements are mostly of small molecules, and its desorptions mostly of weakly bound ones, near 200 K. The 55 free-energy barriers to desorption from metals were 22% off, mostly too high, which passes, but is no better than guessing one value for all (rev-vdW-DF2 was 30% off, mostly too low, and misses). Without Au and Ag r²SCAN+rVV10's error is 32%, which would miss. The 31 on bare oxides and graphite were 18% off, which passes (rev-vdW-DF2 was 29% off, and misses). The 20 prefactors of desorption were 1.5 decades off, mostly too high, which only just passes, but is no better than guessing one value for all. The 16 free-energy barriers to a first reaction on metals were 26% off, mostly too low, which misses (rev-vdW-DF2 was 26% off, mostly too low, and misses). The 14 free-energy barriers to a layer's decomposition on metals were 51% off, mostly too high, which misses, and is no better than guessing one value for all (rev-vdW-DF2 was 50% off, and misses). The worst was four times too high, in a perfect layer that left its fragments no free site, and 3 more layers gave no value. The 10 chances that a precursor reacts at a collision were 4.2 decades off, too high in 8, which misses, and is no better than guessing one value for all (rev-vdW-DF2 was 4.0 decades off, too high in 8, and misses). About half of those references are our estimates from the dose that saturates a face, whereas the calculation is for its best site. The 12 chances that H₂ or CH₄ reacts at a collision with a metal were 1.6 decades off, too high in 12, which passes (rev-vdW-DF2 was 1.0 decades off, too high in 10, and passes). The 43 full layers' densities were 27% off, which misses. On metals the outcome was right for 42 of 43 molecules that react on heating, and 18 of 27 that leave whole, which misses. Another 5 of its slowest cases hadn't ended. No rate was checked for a precursor of Mo, Ru or Hf, on a native oxide, or for any precursor on a layer. The Si₃N₄ slab isn't in its lowest form. The values here count from the slab as it was prepared, unless they say otherwise.", "definitions": "Energies are electronic ones, in eV, with no zero-point term. A binding energy, a top and a reaction energy count from the surface and the molecule apart, and are negative where they lie lower. A reaction's top is its highest saddle, or what stands in for one, and its products may lie higher still. Its barrier is that top above the whole molecule's bound state, as it's given. No barrier was searched between that state and the gas or a path's start, so the desorption barrier is taken as the binding's size. A reaction's values are those of the site where its path was followed, and its product may lie lower at another. A table of the fastest reaction's rates takes each method's own fastest at each temperature. But on a layer each reaction's way in from the gas was followed too, and gives the top where it's the harder step. A layer's loss counts from the intact layer, with any co-reactant apart. It's that of one of the better-held molecules, so a weaker one may go sooner, and the last ones later. A method that has no value for it is given r²SCAN+rVV10's in the fates. Those and the uptakes are a freshly dosed layer's, before any co-reactant. A star marks what is bound to the surface, and ·H a molecule or ligand that has taken up a hydrogen.", "rates": {"about": "Rates are by transition-state theory, from each named method's energies on r²SCAN+rVV10's structures, with a value for each temperature. The spread is the range of the methods' logarithms. rev-vdW-DF2 and optB88-vdW are close kin, so their agreement shows little. Gases are ideal, with their translation, rigid rotation, symmetry number and spin. Calculated vibrations are r²SCAN+rVV10's harmonic ones, of the whole molecule and of the surface's light atoms that it engages. A small imaginary one counts as real, and any under 50 cm⁻¹ is raised to that. Estimated vibrations come from a rule of ours, which turns a gas's rigid motions into soft vibrations and is fitted to calculated ones, so their prefactors are only typical ones. On 919 calculated states, most of them outside that fit, it misses the free energy's thermal part by 12% on average (about 13-fold in a rate at 280 °C), and by far more with bulky ligands, so it's shifted to match a like calculated state where there is one. For a bulky precursor that is bonded or reacting on an insulator's layer, that shift instead comes from fits of ours to how tightly its structure is held, made on about 4,000 calculated states. With each face left out in turn, they miss those states' thermal part by 5% on average (about threefold in a rate at 250 °C). They're less sure in the most crowded states, and at a top that is no saddle. On a conductor's layer the same fits are used, and are less sure, since they were made on insulators. They're corrected there by half of their mean miss on the clean face, for that precursor or else for others. Every site is taken to cover 0.2 nm², to match the calculated one, to ignore its neighbours and to trap each molecule that strikes it while it's empty. Desorption follows from that by detailed balance. “At once” marks a constant over kT/h, about 10¹³ s⁻¹, where this theory fails and no spread is given. A reaction's rate is how fast an unreacted site is converted for good, if that were its only reaction. A product can fall back until its by-product leaves, or until a further step uses it up, which is assumed to take a second. Only the time that a site spends unreacted is counted, so a rate can exceed that step's. A layer's group that leaves as a molecule counts as lost only once it's in the gas. An H atom that splits off an arriving molecule on a metal is assumed not to return. The rate includes the wait for a molecule, so it can't exceed the collisions, and methods that all reach that limit may still differ on the barrier. Tunnelling, other conformers and a weakly bound molecule's free gliding are left out, so the spread isn't the whole error. These are single steps on an ideal face, and not rates of growth.", "celsius": [150, 250, 350], "pressures_Pa": {"precursor": 10, "inhibitor": 100, "co-reactant": 100}}, "surfaces": {"Cu(111)": {"is": "bare Cu(111)", "work_function_eV": {"r²SCAN+rVV10": 4.94}}, "Si₃N₄": {"is": "amorphous Si₃N₄ with 4.3 NH₂ and 4.3 NH per nm²", "note": "This is one patch of 1.2 nm² of one glass, whose sites differ from each other and from other patches'. Its top has tetrahedra that share an edge, which may be unusually reactive.", "slab's_band_edges_from_the_vacuum_eV": {"r²SCAN+rVV10": {"highest_filled": -4.53, "lowest_empty": -0.76}, "HSE06-D3(BJ)": {"highest_filled": -5.15, "lowest_empty": -0.75}}}}, "precursor_on_the_clean_surfaces": {"Cu(111)": {"cell": "1.48 nm², 108 atoms before the gas, 3×3 k-points and 540 eV", "doubts": ["Some of these results are doubtful; see the notes after them."], "whole_molecule": {"held_by": "2 bonds between its O and the face's Cu and 2 bonds between its C and the face's Cu", "shortest_distances_Å": {"its O to the face's Cu": 2.13, "its C to the face's Cu": 2.32}, "its_most_stretched_bond": "Ru–O, by 4%", "bader_charge_of_the_bound_molecule_e": -0.54, "binding_energy_eV": {"r²SCAN+rVV10": -1.18, "rev-vdW-DF2": -0.52, "optB88-vdW": -0.76, "spread": "0.66 eV (56%)"}, "vibrations": "calculated", "desorption": {"log10_prefactor_per_second_at_250_C": 21.0, "log10_rate_constant_per_second": {"r²SCAN+rVV10": [7.1, 9.8, 11.6], "rev-vdW-DF2": ["at once", "at once", "at once"], "optB88-vdW": [12.1, "at once", "at once"]}}}, "fastest_reaction_by_r²SCAN+rVV10_at_250_C": {"equation": "Ru(acac)₃ → C₁₅H₂₀O₆Ru* + H*, by C–H scission", "doubts": ["Some of these results are doubtful; see the notes after them."], "sort": "scission of one of its C–H bonds", "lengths_at_its_top_Å": {"C–H, parting": 1.59}, "bader_charge_of_the_gas's_atoms_at_its_end_e": -0.84, "reaction_energy_eV": {"r²SCAN+rVV10": -1.27, "rev-vdW-DF2": -0.46, "optB88-vdW": -0.66, "spread": "0.81 eV (64%)"}, "vibrations": "calculated", "log10_prefactor_per_second_at_250_C": 12.9, "notes_on_the_results": {"doubts": ["By r²SCAN+rVV10 at 250 °C its H could return within a second, so its rate holds only if that H is carried off."]}}, "other_reactions": [{"equation": "Ru(acac)₃ → Ru(acac)₂* + acac*", "r²SCAN+rVV10": {"reaction_energy_eV": -1.62}, "notes_on_the_results": {"doubts": ["At 250 °C its product mostly falls back."]}}], "notes_on_the_results": {"doubts": ["The lowest pose, at -2.17 eV in r²SCAN+rVV10, has one of the molecule's own bonds open. It isn't taken as the bound molecule, as a reaction's path opens such a bond on its way. That can be easy, and a molecule that settles in that pose is held more firmly, and may face higher barriers, than is given."]}}, "Si₃N₄": {"cell": "2.33 nm², 210 atoms before the gas, 1×1 k-points and 540 eV", "doubts": ["Some of these results are doubtful; see the notes after them."], "whole_molecule": {"held_by": "1 hydrogen bond between its O and the face's H", "shortest_distances_Å": {"its O to the face's H": 2.14}, "bader_charge_of_the_bound_molecule_e": -0.03, "binding_energy_eV": {"r²SCAN+rVV10": -1.18, "rev-vdW-DF2": -0.99, "optB88-vdW": -1.36, "HSE06-D3(BJ)": -1.31, "spread": "0.37 eV (31%)"}, "vibrations": "calculated", "desorption": {"log10_prefactor_per_second_at_250_C": 20.3, "log10_rate_constant_per_second": {"r²SCAN+rVV10": [7.5, 10.0, 11.6], "rev-vdW-DF2": [9.8, 11.8, "at once"], "optB88-vdW": [5.4, 8.3, 10.2], "HSE06-D3(BJ)": [5.9, 8.7, 10.5], "spread": [4.4, 3.5, null]}}}, "fastest_reaction_by_r²SCAN+rVV10_at_250_C": {"equation": "N–H* + Ru(acac)₃ → N–Ru(acac)₂* + Hacac", "sort": "exchange of its acac with the face's N–H", "lengths_at_its_top_Å": {"N–H, parting": 1.03, "H–O, forming": 1.74, "Ru–N, forming": 2.65}, "reaction_energy_with_the_by_product_in_the_gas_eV": {"r²SCAN+rVV10": 0.85, "rev-vdW-DF2": 0.79, "optB88-vdW": 0.59, "HSE06-D3(BJ)": 0.57, "spread": "0.28 eV (33%)"}, "the_same_with_the_product_settled_to_a_lower_form_which_the_rates_do_not_use_eV": {"r²SCAN+rVV10": 0.0, "rev-vdW-DF2": -0.03, "optB88-vdW": -0.18, "HSE06-D3(BJ)": -0.25, "spread": "0.25 eV"}, "desorption_barrier_of_the_by_product_eV": {"r²SCAN+rVV10": 1.43, "rev-vdW-DF2": 1.29, "optB88-vdW": 1.54, "HSE06-D3(BJ)": 1.27, "spread": "0.27 eV (19%)"}, "vibrations": "calculated", "log10_prefactor_per_second_at_250_C": 12.7}, "notes_on_the_results": {"doubts": ["D3's coefficients for Ru switch near these structures, by a step of about 0.13 eV for each such atom, so HSE06-D3(BJ)'s values are less sure."]}}}, "inhibitor_on_the_clean_surfaces": {"Cu(111)": {"cell": "0.88 nm², 64 atoms before the gas, 4×4 k-points and 540 eV", "whole_molecule": {"held_by": "1 bond between its O and the face's Cu", "shortest_distances_Å": {"its O to the face's Cu": 2.08}, "bader_charge_of_the_bound_molecule_e": -0.03, "binding_energy_eV": {"r²SCAN+rVV10": -0.67, "rev-vdW-DF2": -0.47, "optB88-vdW": -0.52, "spread": "0.20 eV (30%)"}, "vibrations": "calculated", "desorption": {"log10_prefactor_per_second_at_250_C": 16.1, "log10_rate_constant_per_second": {"r²SCAN+rVV10": [9.0, 10.4, 11.3], "rev-vdW-DF2": [11.4, 12.3, 12.9], "optB88-vdW": [10.8, 11.8, 12.5], "spread": [2.4, 1.9, 1.6]}}}, "fastest_reaction_by_r²SCAN+rVV10_at_250_C": {"equation": "AcOH → OAc* + H*, by O–H scission", "doubts": ["Some of these results are doubtful; see the notes after them."], "sort": "scission of its O–H bond", "lengths_at_its_top_Å": {"O–H, parting": 1.51}, "bader_charge_of_the_gas's_atoms_at_its_end_e": -0.95, "vibrations": "calculated", "log10_prefactor_per_second_at_250_C": 13.1, "notes_on_the_results": {"doubts": ["By r²SCAN+rVV10 at 250 °C its H could return within a second, so its rate holds only if that H is carried off."]}}, "other_reactions": [{"equation": "AcOH → C₂H₃O₂* + H*, by C–H scission"}]}, "Si₃N₄": {"cell": "1.16 nm², 105 atoms before the gas, 1×1 k-points and 540 eV", "whole_molecule": {"held_by": "1 hydrogen bond between its H and the face's N and 2 hydrogen bonds between its O and the face's H", "shortest_distances_Å": {"its H to the face's N": 1.56, "its O to the face's H": 1.89}, "its_most_stretched_bond": "O–H, by 8%", "bader_charge_of_the_bound_molecule_e": -0.1, "binding_energy_eV": {"r²SCAN+rVV10": -1.02, "rev-vdW-DF2": -0.93, "optB88-vdW": -1.04, "HSE06-D3(BJ)": -1.05, "ωB97M-V": -0.95, "spread": "0.12 eV (12%)"}, "vibrations": "calculated", "desorption": {"log10_prefactor_per_second_at_250_C": 18.2, "log10_rate_constant_per_second": {"r²SCAN+rVV10": [6.9, 9.0, 10.5], "rev-vdW-DF2": [7.9, 9.9, 11.2], "optB88-vdW": [6.6, 8.9, 10.3], "HSE06-D3(BJ)": [6.5, 8.8, 10.3], "ωB97M-V": [7.8, 9.8, 11.1], "spread": [1.4, 1.1, 0.9]}}}, "fastest_reaction_by_r²SCAN+rVV10_at_250_C": {"equation": "NH₂* + AcOH → OAc* + NH₃", "doubts": ["Some of these results are doubtful; see the notes after them."], "sort": "condensation of its O–H with the face's N–H group", "lengths_at_its_top_Å": {"O–H, parting": 1.55, "H–N, forming": 1.07, "Si–O, forming": 2.17}, "reaction_energy_with_the_by_product_in_the_gas_eV": {"r²SCAN+rVV10": -0.68, "rev-vdW-DF2": -0.58, "optB88-vdW": -0.68, "HSE06-D3(BJ)": -0.63, "ωB97M-V": -0.69, "spread": "0.11 eV (16%)"}, "desorption_barrier_of_the_by_product_eV": {"r²SCAN+rVV10": 0.33, "rev-vdW-DF2": 0.28, "optB88-vdW": 0.34, "HSE06-D3(BJ)": 0.29, "ωB97M-V": 0.34, "spread": "0.06 eV (18%)"}, "vibrations": "calculated and estimated", "log10_prefactor_per_second_at_250_C": 13.3, "notes_on_the_results": {"doubts": ["Its top has no imaginary vibration among the atoms that were moved, so it's very flat, or needs more of the face to move."]}}, "other_reactions": [{"equation": "AcOH → OAc* + H*, by O–H scission, opening one of the face's Si–N bonds", "notes_on_the_results": {"doubts": ["At 250 °C its product mostly falls back."]}}]}}, "inhibitor_layers": {"Cu(111)": {"form": "a layer of C₂H₃O₂ from AcOH, held by O–Cu bonds (AcOH → C₂H₃O₂* + ½ H₂)", "molecules_in_the_cell": 10, "molecules_per_nm2": 6.7, "height_Å": 4.5, "bonds_to_the_face": {"O–Cu": {"for_each_molecule": 2.2, "mean_Å": 2.01}}, "share_of_the_face_hidden_from_above": 0.97, "widest_opening_from_above_Å": 0.6, "widest_opening_with_one_missing_Å": 2.1, "energy_of_adding_the_first_eV": {"r²SCAN+rVV10": -0.81, "rev-vdW-DF2": -0.52, "optB88-vdW": -0.62, "spread": "0.29 eV (36%)"}, "loss_by_heat": {"equation": "C₂H₃O₂* → C₂H₃O* + O*", "doubts": ["An acid's layer on a metal may also decompose by C–H scission, which wasn't searched, and so may go far sooner than this.", "Some of these results are doubtful; see the notes after them."], "reaction_energy_eV": {"r²SCAN+rVV10": 2.23, "rev-vdW-DF2": 2.28, "optB88-vdW": 2.32, "spread": "0.09 eV (4%)"}, "vibrations": "calculated and estimated", "log10_rate_of_crossing_its_top_per_molecule_per_second": {"r²SCAN+rVV10": [-14.0, -8.8, -5.3], "rev-vdW-DF2": [-14.0, -8.8, -5.3], "optB88-vdW": [-14.5, -9.2, -5.6], "spread": [0.5, 0.4, 0.3]}, "notes_on_the_results": {"doubts": ["By r²SCAN+rVV10 at 250 °C its product mostly falls back, so its rate of crossing is an upper limit on its decomposing by this path.", "In C₂H₃O₂* → C₂H₃O* + O* nothing was followed to the gas. Its products lie where the path ended, which may be far above their lowest places. So the molecule may decompose nearly as fast as it crosses that top.", "At the top of C₂H₃O₂* → CH₃* + CO₂ one of the face's Cu atoms is pulled 3.0 Å out of it. The top's energy includes that, so it isn't the reaction's on a flat face."]}}, "loss_by_H₂": {"equation": "C₂H₃O₂* + H₂ → AcOH + H*", "doubts": ["Some of these results are doubtful; see the notes after them."], "reaction_energy_with_the_by_product_in_the_gas_eV": {"r²SCAN+rVV10": 0.86, "rev-vdW-DF2": 0.68, "optB88-vdW": 0.94, "spread": "0.26 eV (30%)"}, "the_same_with_the_product_settled_to_a_lower_form_which_the_rates_do_not_use_eV": {"r²SCAN+rVV10": 0.64, "rev-vdW-DF2": 0.46, "optB88-vdW": 0.72, "spread": "0.26 eV (41%)"}, "vibrations": "calculated", "log10_rate_per_molecule_per_second": {"r²SCAN+rVV10": [-5.0, -3.4, -2.3], "rev-vdW-DF2": [-5.5, -3.8, -2.6], "optB88-vdW": [-6.1, -4.2, -3.0], "spread": [1.1, 0.8, 0.7]}, "notes_on_the_results": {"doubts": ["A stretch of its way has no located saddle, and a higher one may lie there."]}}}, "Si₃N₄": {"form": "a layer of C₂H₃O₂ from AcOH, held by O–Si bonds, in place of some of the face's NH₂ (AcOH + NH₂* → C₂H₃O₂* + NH₃)", "molecules_in_the_cell": 5, "molecules_per_nm2": 4.3, "height_Å": 2.9, "bonds_to_the_face": {"O–Si": {"for_each_molecule": 1.0, "mean_Å": 1.67}}, "hydrogen_bonds": {"the face's N–H to its O": {"for_each_molecule": 0.6, "mean_Å": 2.16}}, "share_of_the_face_hidden_from_above": 0.73, "widest_opening_from_above_Å": 3.4, "widest_opening_with_one_missing_Å": 3.4, "face's_protons_left_in_the_cell": {"N–H": 5}, "energy_of_adding_the_first_eV": {"r²SCAN+rVV10": -0.74, "rev-vdW-DF2": -0.68, "optB88-vdW": -0.79, "HSE06-D3(BJ)": -0.7, "ωB97M-V": -0.77, "spread": "0.11 eV (15%)"}, "loss_by_heat": {"equation": "C₂H₃O₂* + H* → AcOH", "doubts": ["Some of these results are doubtful; see the notes after them."], "note": "In r²SCAN+rVV10 its top is crossed far faster than this, and the rate is set by the escape of what leaves.", "reaction_energy_with_the_by_product_adsorbed_eV": {"r²SCAN+rVV10": 1.95, "rev-vdW-DF2": 1.85, "optB88-vdW": 1.94, "HSE06-D3(BJ)": 1.97, "ωB97M-V": 2.05, "spread": "0.20 eV (10%)"}, "reaction_energy_with_the_by_product_in_the_gas_eV": {"r²SCAN+rVV10": 4.13, "rev-vdW-DF2": 3.84, "optB88-vdW": 4.05, "HSE06-D3(BJ)": 4.16, "ωB97M-V": 4.24, "spread": "0.40 eV (10%)"}, "vibrations": "calculated", "log10_rate_per_molecule_per_second": {"r²SCAN+rVV10": [-30.1, -20.9, -14.6], "rev-vdW-DF2": [-26.7, -18.1, -12.3], "optB88-vdW": [-29.2, -20.1, -14.0], "HSE06-D3(BJ)": [-30.4, -21.1, -14.9], "ωB97M-V": [-31.4, -21.9, -15.5], "spread": [4.7, 3.8, 3.2]}, "notes_on_the_results": {"doubts": ["One of its bonds parts where no saddle was located, so its saddle is that of another stage.", "Its saddle is very loose, or another motion's.", "The layer is crowded, in that its weakest molecule gains 0.3 eV less than a lone one in r²SCAN+rVV10. Any one molecule's loss can relieve that, so a fast loss may only thin the layer."]}}, "loss_by_H₂": {"equation": "C₂H₃O₂* + H₂ → AcOH + H*", "doubts": ["Some of these results are doubtful; see the notes after them."], "reaction_energy_with_the_by_product_in_the_gas_eV": {"r²SCAN+rVV10": 1.1, "rev-vdW-DF2": 0.97, "optB88-vdW": 1.14, "HSE06-D3(BJ)": 0.94, "ωB97M-V": 1.13, "spread": "0.20 eV (18%)"}, "vibrations": "calculated", "log10_rate_per_molecule_per_second": {"r²SCAN+rVV10": [-20.7, -16.2, -13.2], "rev-vdW-DF2": [-20.1, -15.8, -12.8], "optB88-vdW": [-21.0, -16.5, -13.4], "HSE06-D3(BJ)": [-20.8, -16.4, -13.3], "ωB97M-V": [-23.3, -18.3, -15.0], "spread": [3.2, 2.5, 2.2]}, "notes_on_the_results": {"doubts": ["The layer is crowded, in that its weakest molecule gains 0.3 eV less than a lone one in r²SCAN+rVV10. Any one molecule's loss can relieve that, so a fast loss may only thin the layer."]}}}}, "precursor_on_a_full_layer": {"Cu(111)": {"cell": "1.48 nm², with 178 atoms in the slab and its layer, 2×2 k-points and a cutoff of 540 eV", "not_searched": ["The products of scission of its Ru–acac bond didn't keep their bonds as DFT relaxed them.", "The products of an attack at the O that anchors the inhibitor, with a ligand going to the face's Cu didn't keep their bonds as DFT relaxed them."], "whole_molecule": {"held_by": "no bond or hydrogen bond, going by distances", "shortest_distances_Å": {"its O to an inhibitor's H": 2.32}, "height_of_its_Ru_above_the_undisturbed_layer's_highest_heavy_atom_Å": 3.8, "bader_charge_of_the_bound_molecule_e": -0.04, "binding_energy_eV": {"r²SCAN+rVV10": -0.67, "rev-vdW-DF2": -0.47, "optB88-vdW": -0.84, "spread": "0.37 eV (55%)"}, "vibrations": "estimated", "desorption": {"log10_rate_constant_per_second": {"r²SCAN+rVV10": ["at once", "at once", "at once"], "rev-vdW-DF2": ["at once", "at once", "at once"], "optB88-vdW": [10.9, 12.6, "at once"]}}}, "fastest_reaction_by_r²SCAN+rVV10_at_250_C": {"equation": "Ru(acac)₃ → C₁₅H₂₀O₆Ru* + H*, by C–H scission", "doubts": ["Some of these results are doubtful; see the notes after them."], "sort": "scission of one of its C–H bonds", "lengths_at_its_top_Å": {"C–H, parting": 1.86}, "reaction_energy_eV": {"r²SCAN+rVV10": 0.88, "rev-vdW-DF2": 1.21, "optB88-vdW": 0.82, "spread": "0.39 eV (44%)"}, "vibrations": "estimated", "log10_prefactor_per_second_at_250_C": 10.9, "notes_on_the_results": {"doubts": ["By r²SCAN+rVV10 at 250 °C its H could return within a second, so its rate holds only if that H is carried off.", "Its product is a neutral RuC₁₅H₂₀O₆ with no bond to the face or the layer, which could desorb. That wasn't calculated, so its rate isn't that of anything's staying, and leaves out any escape before that product falls back.", "The search moved inhibitors by up to 2.1 Å across the face, and the energies include that. No barrier to those moves was calculated, so the layer may block more than this shows."]}}}, "Si₃N₄": {"cell": "1.16 nm², with 125 atoms in the slab and its layer, 1×1 k-points and a cutoff of 540 eV", "doubts": ["Some of these results are doubtful; see the notes after them."], "whole_molecule": {"held_by": "no bond or hydrogen bond, going by distances", "shortest_distances_Å": {"its H to an inhibitor's O": 2.35}, "height_of_its_Ru_above_the_undisturbed_layer's_highest_heavy_atom_Å": 2.8, "bader_charge_of_the_bound_molecule_e": 0.0, "binding_energy_eV": {"r²SCAN+rVV10": -0.97, "rev-vdW-DF2": -0.88, "optB88-vdW": -1.3, "HSE06-D3(BJ)": -1.04, "spread": "0.42 eV (43%)"}, "vibrations": "estimated", "desorption": {"log10_prefactor_per_second_at_250_C": 19.3, "log10_rate_constant_per_second": {"r²SCAN+rVV10": [9.0, 11.0, 12.3], "rev-vdW-DF2": [10.2, 11.9, 13.1], "optB88-vdW": [5.2, 7.9, 9.7], "HSE06-D3(BJ)": [8.2, 10.4, 11.8], "spread": [5.0, 4.0, 3.4]}}}, "notes_on_the_results": {"doubts": ["The bound precursor comes within 2.7 Å of its periodic image, so its energy includes that contact."]}}}, "precursor_on_a_layer_with_one_molecule_missing": {"Cu(111)": {"cell": "1.48 nm², with 171 atoms in the slab and its layer, 2×2 k-points and a cutoff of 540 eV", "not_searched": ["The products of an attack at the O that anchors the inhibitor, with a ligand going to the face's Cu didn't keep their bonds as DFT relaxed them."], "whole_molecule": {"held_by": "no bond or hydrogen bond, going by distances", "shortest_distances_Å": {"its H to an inhibitor's O": 2.22}, "height_of_its_Ru_above_the_undisturbed_layer's_highest_heavy_atom_Å": 3.1, "bader_charge_of_the_bound_molecule_e": -0.04, "binding_energy_eV": {"r²SCAN+rVV10": -1.08, "rev-vdW-DF2": -0.87, "optB88-vdW": -1.29, "spread": "0.42 eV (39%)"}, "vibrations": "estimated", "desorption": {"log10_prefactor_per_second_at_250_C": 19.6, "log10_rate_constant_per_second": {"r²SCAN+rVV10": [8.0, 10.2, 11.7], "rev-vdW-DF2": [10.6, 12.3, "at once"], "optB88-vdW": [5.5, 8.2, 10.0], "spread": [5.1, 4.1, null]}}}, "fastest_reaction_by_r²SCAN+rVV10_at_250_C": {"equation": "Ru(acac)₃ → C₁₅H₂₀O₆Ru* + H*, by C–H scission", "doubts": ["Some of these results are doubtful; see the notes after them."], "sort": "scission of one of its C–H bonds", "lengths_at_its_top_Å": {"C–H, parting": 1.93}, "reaction_energy_eV": {"r²SCAN+rVV10": 0.34, "rev-vdW-DF2": 0.61, "optB88-vdW": 0.23, "spread": "0.38 eV (112%)"}, "vibrations": "estimated", "log10_prefactor_per_second_at_250_C": 11.3, "notes_on_the_results": {"doubts": ["By r²SCAN+rVV10 at 250 °C its H could return within a second, so its rate holds only if that H is carried off.", "Its product is a neutral RuC₁₅H₂₀O₆ with no bond to the face or the layer, which could desorb. That wasn't calculated, so its rate isn't that of anything's staying, and leaves out any escape before that product falls back."]}}}, "Si₃N₄": {"cell": "1.16 nm², with 121 atoms in the slab and its layer, 1×1 k-points and a cutoff of 540 eV", "doubts": ["Some of these results are doubtful; see the notes after them."], "whole_molecule": {"held_by": "no bond or hydrogen bond, going by distances", "shortest_distances_Å": {"its H to the face's N": 2.36}, "height_of_its_Ru_above_the_undisturbed_layer's_highest_heavy_atom_Å": 2.1, "bader_charge_of_the_bound_molecule_e": 0.0, "binding_energy_eV": {"r²SCAN+rVV10": -1.18, "rev-vdW-DF2": -1.06, "optB88-vdW": -1.55, "HSE06-D3(BJ)": -1.22, "spread": "0.49 eV (42%)"}, "vibrations": "estimated", "desorption": {"log10_prefactor_per_second_at_250_C": 19.3, "log10_rate_constant_per_second": {"r²SCAN+rVV10": [6.6, 9.0, 10.6], "rev-vdW-DF2": [8.0, 10.2, 11.6], "optB88-vdW": [2.1, 5.4, 7.6], "HSE06-D3(BJ)": [6.0, 8.6, 10.3], "spread": [5.9, 4.8, 4.0]}}}, "other_reactions": [{"equation": "[C₂H₃O₂]* + Ru(acac)₃ → acac* + [C₂H₃O₂]Ru(acac)₂, where the inhibitor's group is in square brackets", "doubts": ["Some of these results are doubtful; see the notes after them."], "r²SCAN+rVV10": {"reaction_energy_with_the_by_product_in_the_gas_eV": 0.62}, "notes_on_the_results": {"doubts": ["The surface without what leaves was built afresh from the undisturbed layer, which gave a lower form than the search's own. No path to that form was searched."]}}], "notes_on_the_results": {"doubts": ["D3's coefficients for Ru switch near these structures, by a step of about 0.14 eV for each such atom, so HSE06-D3(BJ)'s values are less sure."]}}}, "comparison": {"about": "These are calculated steps on ideal slabs, and no forecast of whether or where a film grows, even where the methods agree. A rule that we built on such steps called 22 of 50 published cases of selective deposition rightly (44%), where always saying “no selectivity” gets 25. What follows comes from the same states as the rates above. The precursor's uptake is how often an empty site gains it for at least a second. Where the bound molecule stays that long, every collision is assumed to count, less any that a calculated saddle before that state turns back. Otherwise it's the collisions times the chance of its likeliest reaction that leaves its central atom there. It has a range where a product can fall back or carry that atom off, or where the whole molecule, if it ignored its neighbours, would fill most sites but leaves within a second, as the further step that uses that state up takes a second or no time. Where r²SCAN+rVV10 has a by-product leave within that second, its calculated exit is the further step, and gives no range. By our own criterion the inhibitor stays where a lone molecule takes the layer's form within 100 s at 100 Pa, and then can't return to the gas within a second. A form that loses an H to a metal, or an acidic one to a bare metallic nitride's N or a metal's adsorbed O (whose hop to the metal is assumed), stays instead unless it's over 0.2 eV uphill in free energy, with that H adsorbed or gone as H₂ at 0.1 Pa, and always where we lack the H's energy. The layer is then taken to be complete, unless heat removes one of its molecules, or takes one over the top of a scission on a metal (other than a β hydrogen's), within a second, which may only thin it, and the precursor then has no rate. Nor has it where a form that wouldn't last crosses such a top, or loses one of two fragments other than H, sooner than it returns to the gas. Otherwise, where no form stays the surface is taken to be clean, though a few molecules may still break there, and where only another form does, whose layer wasn't calculated, the precursor has no rate. A layer is full by our own cut-off on what a further molecule gains, and a missing molecule's site is as it was before the inhibitor came. Further bonds, cross-links and reactions of a molecule's leftover ligands are left out, and only a few sorts of loss were searched. A form that has given off a by-product is assumed not to return, though on a hydroxylated oxide it might, by taking a neighbouring OH's proton.", "the_inhibitor's_fate": {"Cu(111)": {"note": "These leave out a possible way of decomposing, which wasn't searched.", "r²SCAN+rVV10": ["stays", "stays", "stays"], "rev-vdW-DF2": ["stays", "stays", "stays but may not fill its layer"], "optB88-vdW": ["stays", "stays", "stays"]}, "Si₃N₄": {"r²SCAN+rVV10": ["stays", "stays", "stays"], "rev-vdW-DF2": ["stays", "stays", "stays"], "optB88-vdW": ["stays", "stays", "stays"], "HSE06-D3(BJ)": ["stays", "stays", "stays"], "ωB97M-V": ["stays", "stays", "stays"]}}, "log10_of_the_precursor's_uptake_on_Cu(111)_over_that_on_Si₃N₄": {"without the inhibitor": {"r²SCAN+rVV10": [14.0, "10.3 to 11.8", "8.6 to 9.8"], "rev-vdW-DF2": ["6.2 to 8.4", "4.6 to 6.6", "3.8 to 5.4"], "optB88-vdW": ["4.5 to 6.2", "1.5 to 4.8", "1.2 to 4.0"], "spread": [9.5, 8.8, 7.4]}}, "at_250_C": {"the inhibitor": "By r²SCAN+rVV10, on Cu(111) the inhibitor stays, and on Si₃N₄ it stays. On Cu(111) the layer's form lasts only if the H that it loses is carried off. On Cu(111) the layer may decompose far sooner than calculated, by a scission that wasn't searched.", "without the inhibitor": "By r²SCAN+rVV10, on Cu(111) the precursor is taken up by reacting (Ru(acac)₃ → C₁₅H₂₀O₆Ru* + H*, by C–H scission), at about 10^1 s⁻¹, or at about 10^3 s⁻¹ if the product of another path (Ru(acac)₃ → Ru(acac)₂* + acac*), which can fall back, is used up at once. On Cu(111) that holds only if the H that it loses doesn't return. On Si₃N₄ the precursor is taken up by reacting (N–H* + Ru(acac)₃ → N–Ru(acac)₂* + Hacac), at about 10^-9 s⁻¹. Its calculated uptake is at least tenfold faster on Cu(111) by all 3 methods."}}}